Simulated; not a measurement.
{"formula": "Pd4PtCu3", "space_group": "Pmma", "property": "electric field gradients and quadrupole couplings", "method": {"name": "r²SCAN", "program": "our DFT code", "known_error": "These runs use's own PAW data, which differ from the ground state's."}, "notes": ["The gradients are for atoms at rest. Vzz is the tensor's principal value of largest size. A coupling is the size of eQVzz/h, for the isotope's tabulated quadrupole moment Q (Stone, IAEA, INDC(NDS)-0833, 2021). A site's number counts its element's sites in the structure's order.", "Spin–orbit coupling is left out, which can move the gradients at and beside Pt. In our tests it moved some heavy elements' by next to nothing, and Bi's in Bi₂Se₃ by over half.", "We haven't compared a gradient at Pt with measurement, so the known error doesn't cover it."], "caution": "Some of these results are doubtful; see the notes after them.", "values": {"sites": {"Pd1": {"Vzz_1e21_V_per_m2": -2.25, "asymmetry": 0.3, "isotope": "105Pd", "quadrupole_coupling_size_MHz": 35.9, "highest_NQR_line_MHz": 10.6}, "Pd2": {"Vzz_1e21_V_per_m2": -2.19, "asymmetry": 0.29, "isotope": "105Pd", "quadrupole_coupling_size_MHz": 35.0, "highest_NQR_line_MHz": 10.3}, "Pt": {"Vzz_1e21_V_per_m2": -2.09, "asymmetry": 0.67, "Vzz_axis": "along a"}, "Cu1": {"Vzz_1e21_V_per_m2": -0.79, "asymmetry": 0.71, "isotope": "63Cu", "quadrupole_coupling_size_MHz": 4.23, "highest_NQR_line_MHz": 2.28}, "Cu2": {"Vzz_1e21_V_per_m2": 0.78, "asymmetry": 0.16, "isotope": "63Cu", "quadrupole_coupling_size_MHz": 4.17, "highest_NQR_line_MHz": 2.1}, "Cu3": {"Vzz_1e21_V_per_m2": 1.06, "asymmetry": 0.67, "isotope": "63Cu", "quadrupole_coupling_size_MHz": 5.65, "highest_NQR_line_MHz": 3.03}}}, "structure": {"cell": {"a": 8.845, "b": 5.391, "c": 4.635}, "sites": [["Pd", "4g", 0, 0.2539, 0], ["Pd", "4k", 0.25, 0.2524, 0.3445], ["Pt", "2c", 0, 0, 0.5], ["Cu", "2d", 0, 0.5, 0.5], ["Cu", "2e", 0.25, 0, 0.8366], ["Cu", "2f", 0.25, 0.5, 0.8397]], "relaxed_in": "r²SCAN", "starting_structure": "a calculated one from the Alexandria database"}, "ground_state": {"method": "r²SCAN", "program": "our DFT code", "energy_above_hull_meV_per_atom": 24, "magnetic_order": "none"}, "notes_on_the_results": {"notes": ["At Pt, a coarser mesh of k-points changes the gradient by 7%.", "By Löwdin's projections in our DFT code, Pt's d orbitals hold 9.06 electrons, and dxy + dx²−y² − (dxz + dyz)/2 − dz² is −0.04, with z along the axis of Vzz. These counts move charge from anions to cations, so they compare only between sites with like neighbours, and to about 0.03 electron. A positive imbalance makes Vzz more positive, but uneven p orbitals, which aren't counted, often outweigh it.", "The gradient at Pd1, Pd2 and Pt is what is left of large parts that cancel. In our repeats of gradients over 0.3 × 10²¹ V/m² that passed our other checks, our DFT code's and VASP's sizes differed by over a quarter at 3 of 36 sites of Pd.", "At Pd1, Pd2, Cu1, Cu2 and Cu3, a coarser mesh of k-points may change the gradient by up to a quarter, or by 0.04 × 10²¹ V/m² where it is small."]}, "run_times": {"this_property": ["Our DFT code, r²SCAN single point with electric field gradients (16 atoms, 840 k-points): 5.3 min on 4 vCPUs (Intel Xeon).", "Our DFT code, r²SCAN single point with electric field gradients on a coarser k-mesh as a check (16 atoms, 392 k-points): 71 s on 4 vCPUs (Intel Xeon).", "Our DFT code, r²SCAN single point (16 atoms, 392 k-points): 46 s on 16 vCPUs (Intel Xeon).", "Together these used 38 vCPU-minutes."]}}